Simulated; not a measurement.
{"formula": "RbGe3TaO9", "space_group": "P-6c2", "property": "Bader charges", "method": {"name": "r²SCAN, with Bader's analysis of the density", "program": "our DFT code", "known_error": "In our tests on over 100 crystals, our DFT code's and VASP's mean charges of an element differed by 0.01 e in the median, and by about 0.3 e at most, in perchlorates, where our DFT code's match a calculation with all the electrons."}, "notes": ["A Bader charge is not an oxidation state: in a salt it's usually smaller, and in an alloy it also counts how the atoms share the space.", "Our own script averages the atoms' charges, and gives any maximum of the density on a bond between two like atoms of a non-metal or metalloid to those atoms.", "The values leave out spin–orbit coupling.", "The remaining notes are on the crystal's structure and ground state.", "In a wide-gap oxide of Ti, V, Nb, Ta, Mo or W, the gap in r²SCAN is typically 0 to 15% below the measured edge of absorption, by our tests."], "structure": {"cell": {"a": 7.071, "c": 10.194}, "sites": [["Rb", "2a", 0, 0, 0], ["Ge", "6k", 0.4539, 0.0441, 0.25], ["Ta", "2c", "1/3", "2/3", 0], ["O", "6k", 0.4031, 0.2641, 0.25], ["O", "12l", 0.1059, 0.4355, 0.1104]], "relaxed_in": "r²SCAN", "starting_structure": "a measured one from the Crystallography Open Database"}, "values": {"mean_charges_e": {"Rb": 0.91, "Ge": 2.53, "Ta": 3.13, "O": -1.29}, "mean_basin_volumes_Å3": {"Rb": 27.7, "Ge": 7.9, "Ta": 8.9, "O": 16.9}}, "ground_state": {"method": "r²SCAN", "program": "our DFT code", "energy_above_hull_meV_per_atom": 7, "magnetic_order": "none"}, "notes_on_the_results": {"notes": ["The basins leave out 4% of the cell, where the density is under 0.001 electrons per bohr³."]}, "run_times": {"this_property": ["Our DFT code, r²SCAN single point with Bader charges (28 atoms, 108 k-points): 36 s on 4 vCPUs (AMD EPYC)."]}}